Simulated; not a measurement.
{"formula": "Tl2Pt2O7", "space_group": "Fd-3m", "property": "Seebeck coefficient against doping and temperature", "of": {"carriers": "holes"}, "method": {"name": "Boltzmann equation at a constant relaxation time, on r²SCAN's bands with spin–orbit coupling", "program": "The DFT code and BoltzTraP2 26.3.1", "known_error": "In our tests on 18 doped crystals with gaps under 1 eV in r²SCAN, it missed 76 measured coefficients by 24 μV/K in the median, and nine in ten by under 100."}, "notes": ["BoltzTraP2 interpolated the bands from 27 k-points that symmetry leaves distinct, and misses further points near the edges by about 1 meV.", "Each mass is that of one parabolic band with as many holes and the same conductivity or Seebeck coefficient. Those are of the holes alone, and count the undoped crystal's own among them.", "While one sign of carrier conducts, the coefficient depends on how the relaxation time changes with energy, and not on its length. The second set of values has scattering in proportion to the density of states, which in doped crystals missed measurements by more, nearly always falling short, and sometimes had the wrong sign.", "Doping only moves the Fermi level in the static crystal's bands, which is crude at 10²¹ per cm³. Phonon drag and polarons are left out, and whether the crystal can be so doped or so heated isn't calculated.", "The remaining notes are on the crystal's structure and ground state.", "With spin–orbit coupling a gap in r²SCAN is usually too narrow, so it needn't be nearer the real one than the gap without."], "caution": "Some of these results are doubtful; see the notes after them.", "values": {"net_doping_per_cm3": [1e+18, 1e+19, 1e+20, 1e+21], "seebeck_coefficient_microvolt_per_K": {"300 K": [538, 342, 160, 52], "600 K": [637, 441, 250, 103], "900 K": [137, 495, 314, 147]}, "seebeck_coefficient_with_scattering_by_density_of_states_microvolt_per_K": {"300 K": [480, 284, 110, 12], "600 K": [563, 373, 183, 31], "900 K": [-361, 364, 235, 63]}, "conductivity_over_relaxation_time_1e18_per_ohm_m_s": {"300 K": [0.018, 0.18, 1.7, 13], "600 K": [0.015, 0.15, 1.5, 12], "900 K": [0.026, 0.13, 1.2, 9.8]}, "undoped_seebeck_coefficient_microvolt_per_K": {"600 K": -414, "900 K": -313}, "undoped_seebeck_coefficient_with_scattering_by_density_of_states_microvolt_per_K": {"600 K": -698, "900 K": -488}, "undoped_conductivity_over_relaxation_time_1e18_per_ohm_m_s": {"600 K": 0.001, "900 K": 0.031}, "undoped_carriers_of_each_sign_per_cm3": {"600 K": 1.6e+16, "900 K": 5.3e+17}, "fermi_level_below_the_valence_band_top_eV": {"300 K": [-0.1, -0.04, 0.04, 0.21], "600 K": [-0.26, -0.14, -0.01, 0.18], "900 K": [-0.43, -0.27, -0.08, 0.14]}, "conductivity_mass_in_electron_masses": {"300 K": [1.6, 1.6, 1.6, 2.2], "600 K": [1.8, 1.8, 1.9, 2.4], "900 K": [2.3, 2.3, 2.3, 2.9]}, "seebeck_mass_in_electron_masses": {"300 K": [1.4, 1.4, 1.4, 1.8], "600 K": [1.5, 1.5, 1.6, 1.9], "900 K": [1.7, 1.7, 1.8, 2.0]}, "highest_power_factor_over_relaxation_time_1e10_W_per_m_K2_s": {"300 K": 4.5, "600 K": 12, "900 K": 21}, "doping_at_that_power_factor_per_cm3": {"300 K": 1e+20, "600 K": 6e+20, "900 K": 1e+21}, "seebeck_coefficient_at_that_power_factor_microvolt_per_K": {"300 K": 137, "600 K": 129, "900 K": 147}, "gap_of_these_bands_eV": 0.85}, "structure": {"origin_choice": 2, "cell": {"a": 10.188}, "sites": [["Tl", "16c", 0, 0, 0], ["Pt", "16d", 0.5, 0.5, 0.5], ["O", "8a", 0.125, 0.125, 0.125], ["O", "48f", 0.4153, 0.125, 0.125]], "relaxed_in": "r²SCAN", "starting_structure": "a calculated one from the Materials Project"}, "ground_state": {"method": "r²SCAN", "program": "dft", "energy_above_hull_meV_per_atom": 0, "magnetic_order": "none"}, "notes_on_the_results": {"notes": ["The undoped crystal's own electrons and holes change the coefficient by 10 μV/K or more up to 10¹⁹ per cm³ at 900 K, and the second set's often at heavier doping and lower temperature too. Those values hang on the gap, and on giving electrons and holes the same relaxation time. r²SCAN usually makes a gap too narrow. HSE06 gives these bands a gap of 1.70 eV.", "The bands have a gap of 0.85 eV, against a gap of 1.06 eV without spin–orbit coupling.", "Within 0.3 eV of their top, the valence bands have maxima at Γ (one valley).", "The undoped values hang on the gap, and the coefficient above all on the assumption that electrons and holes have the same relaxation time. At 600 K they hold only for a perfect crystal, since a real one's defects can outnumber so few carriers. At 300 K the gap is too wide for the sums to give them.", "The highest power factor is sought among the dopings of 10¹⁷ to 10²¹ per cm³ that give the coefficient the carriers' own sign, and leave the Fermi level within 0.5 eV of the gap. At 900 K it is still rising at one of those limits.", "The remaining notes are on the crystal's structure and ground state.", "In our tests on compounds of Rh, Ir, Pd, Pt or Au with oxygen or a halogen, so narrow a gap in r²SCAN was typically 45 to 65% narrower than HSE06's, which may itself be too wide."]}, "run_times": {"this_property": ["r²SCAN+SOC single point with band energies, 3 runs (22 atoms, 4×4×4 k-mesh): from 7 s (bands at 7 k-points) to 19 s (bands at 34 k-points) on 16 vCPUs (AMD EPYC), summing to 38 s.", "BoltzTraP2, band interpolation and Boltzmann transport (22 atoms, 9 bands, 27 irreducible k-points): 6 s on 4 vCPUs (AMD EPYC).", "BoltzTraP2, band interpolation and search for valleys (22 atoms, 9 bands, 27 irreducible k-points): 3 s on 4 vCPUs (AMD EPYC).", "Together these used 11 vCPU-minutes."]}}